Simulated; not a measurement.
{"formula": "Mg2MnO2(BO3)", "space_group": "Pbam", "property": "orbital make-up of the electronic states", "method": {"name": "r²SCAN+U (U = 1.7 eV on Mn), with Löwdin's projections of the states", "program": "our DFT code", "known_error": "In our tests on eleven compounds of Cr to Ni, VASP's U, which acts on other orbitals than our DFT code's, gave the d states 1 to 9 points more of the valence edge, in one made the lowest empty state another band's, and moved the d states' centre up by up to 0.4 eV and the anion's p down by up to 0.6 in the five where those were compared, while another choice of orbitals often changes a share by 10 to 60% of itself."}, "notes": ["Our DFT code projects the states on free atoms' orbitals, made orthogonal by Löwdin's method, and our own script averages over energy, so counts and shares are approximate.", "A shell's centre is the mean energy of the middle 80% of its filled states, over all its element's atoms, and its marks are the means around their 10% and 90% points. Its count includes its share of the bonds, so a formally empty shell has one too.", "What a shell has below the lowest energy that is counted, as in the 2s bands of N, O and F, is left out, so its count can be short.", "Energies are from the valence-band top, and states are counted down to −12 eV. A shell may have gaps between its marks, so its centre is a mean and needn't be a level. Weight in a distant band can pull a mark far out, and the centre too.", "The U lowers the filled states of the shell that it acts on and raises the empty ones, so these figures depend on its size.", "The shares of the highest filled and the lowest empty state are means over any states that are degenerate with them. Those within 0.3 eV can differ, since a flatter band nearby can outweigh that state.", "The rest of the states lies in shells that aren't named, such as most elements' outer s, or in no orbital, as between the atoms. Most metals' empty p shells aren't projected on, so their neighbours' counts and shares take in part of that weight.", "The remaining notes are on the crystal's structure and ground state.", "In our tests on oxides, the gap in r²SCAN with a U missed measured ones by 0.5 eV on average, and was about as often too wide as too narrow.", "r²SCAN+U can choose the wrong magnetic order, or give one to a crystal that really has none."], "caution": "The crystal's structure or ground state is in some doubt; see the notes after the results.", "structure": {"cell": {"a": 9.148, "b": 12.634, "c": 2.953}, "sites": [["Mg", "2a", 0, 0, 0], ["Mg", "2d", 0, 0.5, 0.5], ["Mg", "4g", 0.006, 0.2798, 0], ["Mn", "4h", 0.2424, 0.115, 0.5], ["B", "4h", 0.2198, 0.8598, 0.5], ["O", "4g", 0.1136, 0.1422, 0], ["O", "4g", 0.1184, 0.5787, 0], ["O", "4h", 0.1286, 0.3579, 0.5], ["O", "4h", 0.1411, 0.7662, 0.5], ["O", "4h", 0.1442, 0.954, 0.5]], "relaxed_in": "r²SCAN+U (U = 1.7 eV on Mn)", "starting_structure": "a guess, made by putting other elements into another crystal's structure, and relaxing or resizing it with learned potentials"}, "values": {"filled_shells": {"Mn 3d": {"electrons_per_atom": 4.9, "centre_eV": -3.8, "lower_mark_eV": -6.1, "upper_mark_eV": -1.1}, "B 2p": {"electrons_per_atom": 1.0, "centre_eV": -5.5, "lower_mark_eV": -6.7, "upper_mark_eV": -3.6}, "O 2p": {"electrons_per_atom": 5.2, "centre_eV": -3.77, "lower_mark_eV": -6.6, "upper_mark_eV": -1.8}}, "shares_within_0.3_eV_of_the_valence_band_top_percent": {"O 2p": 54, "Mn 3d": 41, "B 2p": 1, "the rest": 4}, "shares_within_0.3_eV_of_the_conduction_band_bottom_percent": {"Mn 3d": 56, "O 2p": 37, "the rest": 7}, "shares_of_the_highest_filled_state_percent": {"O 2p": 59, "Mn 3d": 38, "the rest": 4}, "shares_of_the_lowest_empty_state_percent": {"Mn 3d": 58, "O 2p": 33, "the rest": 9}}, "ground_state": {"method": "r²SCAN+U", "program": "our DFT code", "energy_above_hull_meV_per_atom": 0, "magnetic_order": "antiferromagnetic"}, "notes_on_the_results": {"notes": ["The remaining notes are on the crystal's structure and ground state.", "The electrons with a U may settle in several states, and this is the lowest that a search found in this cell."]}, "run_times": {"this_property": ["Our DFT code, r²SCAN+U single point with density of states (72 atoms, 45 k-points, 300-point k-mesh for the density of states, spin-polarised): 6.3 min on 16 vCPUs (AMD EPYC)."]}}